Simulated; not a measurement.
{"formula": "NaCaNbO4", "space_group": "Cmcm", "property": "effective masses", "method": {"name": "r²SCAN without spin–orbit coupling or phonons, as the bare bands' conductivity masses, averaged over each edge's carriers at 300 K", "program": "The DFT code and BoltzTraP2 26.3.1", "known_error": "In our tests against HSE06 with spin–orbit coupling, r²SCAN's mean masses were 8% off for the electrons of 12 semiconductors and 13% off for the holes of nine, which were mostly too light."}, "notes": ["A carrier's mass is the harmonic mean over directions.", "The distance to the next band is the least at one k-point, among the states within 0.1 eV of the edge.", "Coordinates of k are in the reciprocal axes of the conventional cell.", "The remaining notes are on the crystal's structure and ground state.", "In a wide-gap oxide of Ti, V, Nb, Ta, Mo or W, the gap in r²SCAN is typically 0 to 15% below the measured edge of absorption, by our tests."], "structure": {"cell": {"a": 6.149, "b": 9.592, "c": 7.144}, "sites": [["Na", "4c", 0, 0.3229, 0.25], ["Ca", "4a", 0, 0, 0], ["Nb", "4c", 0, 0.6484, 0.25], ["O", "8f", 0, 0.2396, 0.5434], ["O", "8g", 0.2436, 0.53, 0.25]], "relaxed_in": "r²SCAN", "starting_structure": "a calculated one from the Open Quantum Materials Database"}, "values": {"electron_mass_mₑ": 0.65, "electron_masses_by_direction_mₑ": {"along b": 0.6, "along a": 0.65, "along c": 0.7}, "electron_density_of_states_mass_mₑ": 0.64, "effective_density_of_conduction_states_at_300_K_per_cm3": 1.3e+19, "conduction_bottom_at": "Γ", "distance_to_the_next_conduction_band_eV": 0.52, "hole_mass_mₑ": 2.1, "hole_masses_by_direction_mₑ": {"along a": 0.95, "along c": 3.3, "along b": 9.5}, "hole_density_of_states_mass_mₑ": 2.8, "effective_density_of_valence_states_at_300_K_per_cm3": 1.2e+20, "valence_top_at": "zone-boundary point k = (0, 1, 0)", "distance_to_the_next_valence_band_eV": 0.21}, "ground_state": {"method": "r²SCAN", "program": "dft", "energy_above_hull_meV_per_atom": 40, "magnetic_order": "none"}, "run_times": {"this_property": ["r²SCAN single point with band energies (14 atoms, 48 k-points, bands at 52 k-points): 10 s on 4 vCPUs (Intel Xeon).", "r²SCAN single point with band energies, 4 runs (14 atoms, 48 k-points): from 7 s to 20 s (both of those: bands at 320 k-points) on 16 vCPUs, summing to 57 s.", "BoltzTraP2, band interpolation and Boltzmann transport (14 atoms, 4 bands, 444 irreducible k-points): 5 s on 4 vCPUs (AMD EPYC).", "Together these used 16 vCPU-minutes."]}}